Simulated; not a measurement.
{"subject": "Diffusion of one Re adatom on Si(100)-(2×1), with one OH and one H on each dimer, and every OH on the same side of the row", "series": ["Adatoms on Si(100)-(2×1), with one OH and one H on each dimer, and every OH on the same side of the row, in which the adatom changes"], "substrate": "The cell has H₂₄O₄Si₅₆ and one adatom, in 10.87 × 10.87 Å at 90°, and is 26.5 Å high. The slab was cut from the bulk crystal, with 7 atomic layers and an H-capped back. The lowest 2 layers and their H are held. The best arrangements from annealing with the learned potential PET-MAD-S were at most 0.01 eV lower in DFT. Its lattice constants are r²SCAN+rVV10's. The clean slab was relaxed in each semilocal method, also from one random shake, which found nothing lower by over 0.02 eV.", "method": {"r²SCAN+rVV10": "Plane-wave PAW in the DFT code, with a cutoff of 570 eV (the middle of a smooth one), 2 × 2 k-points shifted off Γ, Gaussian smearing of 0.01 eV extrapolated to zero, and a dipole correction. Spin is collinear, with a free moment. Each site and saddle is converged to 0.03 eV/Å on DFT's own forces, and each saddle's DFT curvature along its path is negative or nearly zero, unless a doubt says otherwise. Forces had an SCF tolerance of 1e-6 eV an atom, which is looser than the default. Each energy had the default, and the program's search for lower electronic states.", "rev-vdW-DF2": "Converged in the same way in the same cell, with a cutoff of 510 eV. Its points began at r²SCAN+rVV10's, and it had no search of its own for other sites or paths.", "PBEsol": "Converged in the same way in the same cell, with a cutoff of 510 eV. Its points began at r²SCAN+rVV10's, and it had no search of its own for other sites or paths.", "HSE06+D3(BJ)": "Single points on r²SCAN+rVV10's structures, at 510 eV, with the search for lower electronic states. D3 has its published weights, under which its coefficients can jump along a path, so the barriers are HSE06's without it. Only each route's highest saddle was repeated.", "search": "The learned potential PET-MAD-S v1.6.0, corrected to this case's 355 r²SCAN+rVV10 points, proposed the structures. From 25 unlike places it found 38 sites and traced 144 paths between sites. Exchange with the surface's atoms isn't covered. Every energy here is DFT's, but which sites a saddle joins, and the stability of each point in other directions, rest on that corrected potential. Two uncorrected potentials also relaxed starts on and between the surface's caps. DFT tried 1 proposal of theirs, which gave no site under the lowest until then. Routes that stop at a minimum beneath the surface weren't sought.", "left_out": "The energies have no zero-point or thermal part, and no spin–orbit coupling. The cell is neutral, and the surface has no defects but those named."}, "known_errors": ["Against 87 measured barriers on flat faces, mostly of metals, r²SCAN+rVV10's median error is 26% (0.08 eV), more often too high than too low, which misses our mark of 20%. Between cases that share an adatom or a substrate and differ by over 0.1 eV, it has the right order in 169 of 186 pairs, with a mean error of 47% of the mean difference. The measurements have errors too, and those of different laboratories sometimes differ severalfold. Only 9 of them aren't on metals (Ge(001), Si(001), TiO2(110), graphene), and there the median error is 31% (0.09 eV), or 26% in PBEsol.", "Against 26 measured adsorption energies of metal atoms, nearly all on metals, r²SCAN+rVV10's median error is 26% (0.53 eV; always guessing the measured median gives 15%), and it binds too strongly in 21. That misses our mark of 10%.", "A harder search from other starts, begun on another potential, was made for 19 random cases of this sort (4 slower ones, on the less symmetric faces above all, had not ended, and may do worse). It changed 1 of 18 barriers by over 0.03 eV (+0.12 eV), and 3 more had a value in only one of the searches. Rearranged structures are only met by chance, and it met one over 0.1 eV below the usual search's lowest in 4 of those cases. In one its lowest site was 0.1 eV (3%) lower.", "Thicker or wider slabs of this sort weren't tried with an adatom."], "meanings": "An adsorption energy is from the clean slab and the free atom, and is negative where the atom binds. A barrier for hopping is the highest saddle on the lowest route that was found from the adatom's lowest site to a copy of it, less that site's energy. A structure counts as rearranged, and not as a site, if an atom of the slab has left its place, or if the adatom lies over 2 Å below where it would touch the slab from above (by covalent radii). The capping O isn't counted in that height, so a site may lie between the caps or under them. At a site no such O has come off the slab. Hydrogen isn't counted in that height, and at a site the hydrogens may have turned, and one may have left its atom, by up to 4.2 Å.", "doubts": ["Some of these results are doubtful; see the notes after them."], "energies_eV": {"adsorption energy": {"r²SCAN+rVV10": -4.764, "PBEsol": -6.008, "HSE06+D3(BJ)": -4.255}, "adsorption energy in the rearranged structure": {"r²SCAN+rVV10": -5.231}}, "not_found": ["rev-vdW-DF2 lacks a value where a point relaxed away to another place.", "r²SCAN+rVV10 has no barrier for hopping in the easiest direction, as its search ended with no route whose site and highest saddle it had both matched to converged ones."], "agreement_between_methods": ["The adsorption energy spans 1.753 eV among these 3 methods, or 35% of their mean size.", "They agree on the sign of each energy that more than one of them gives."], "sites_and_saddles_in_r²SCAN+rVV10": {"lowest site": {"nearest_neighbours_A": "1 H at 1.68, 1 Si at 2.30, 1 Si at 2.34, 1 Si at 2.39, 1 Si at 2.44, 1 Si at 2.50, 1 Si at 2.57, 1 Si at 2.68", "height_over_the_clean_slab's_outermost_atom_A": -2.05, "most_displaced_atom_of_the_slab_but_any_H_that_keeps_its_bond": "H, by 2.95 Å, with its neighbours 1 Re at 1.68 Å", "adatom's_Hirshfeld_moment_muB": 0.17, "cell's_moment_muB": 1.0, "highest_filled_and_lowest_empty_level_at_the_sampled_k_points_from_the_vacuum_eV": {"r²SCAN+rVV10": [-4.73, -4.03], "HSE06+D3(BJ)": [-4.96, -3.91]}, "atoms_around_the_adatom_A": "Re 0.00 0.00 0.00; H -0.03 0.26 1.66; Si -1.58 1.06 -1.30; Si 0.82 2.16 0.41; Si 1.50 -1.35 -1.27; Si -0.60 -2.34 0.29; Si -2.40 -0.68 0.22; Si 2.56 0.19 0.13; Si 0.06 -0.06 -2.68; H 3.23 -0.37 1.33; O 0.95 2.83 1.90; H -2.74 0.10 2.29; O -3.25 -0.35 1.61"}, "rearranged structure": {"energy_over_the_lowest_site_eV": -0.467, "place": "beneath the surface", "nearest_neighbours_A": "1 Si at 2.31, 1 Si at 2.36, 1 Si at 2.37, 1 Si at 2.38, 1 Si at 2.66, 1 Si at 2.69, 3 Si at 2.70", "height_over_the_clean_slab's_outermost_atom_A": -3.41, "most_displaced_atom_of_the_slab_but_any_H_that_keeps_its_bond": "Si, by 0.60 Å", "adatom's_Bader_charge_e": -1.03, "adatom's_Hirshfeld_moment_muB": 0.18, "cell's_moment_muB": 1.0, "highest_filled_and_lowest_empty_level_at_the_sampled_k_points_from_the_vacuum_eV": {"r²SCAN+rVV10": [-3.85, -3.62]}, "atoms_around_the_adatom_A": "Re 0.00 0.00 0.00; Si -1.19 1.14 1.62; Si 1.39 1.41 -1.29; Si -1.40 -1.39 -1.31; Si 1.23 -1.23 1.63; Si -0.01 0.02 -2.66; Si 2.68 -0.02 0.29; Si 0.01 -2.68 0.29; Si -0.03 2.68 0.30; Si -2.69 0.01 0.23; H 1.24 -1.24 3.12; O -1.36 1.28 3.25"}}, "clean_surface": {"band_edges_on_a_Γ_centred_2x2_mesh_from_the_vacuum_eV": {"r²SCAN+rVV10": [-4.86, -3.55], "HSE06+D3(BJ)": [-5.15, -3.41]}, "the_same_at_the_k_points_of_the_adatom's_runs,_which_can_miss_the_edges": {"r²SCAN+rVV10": [-4.92, -3.38], "HSE06+D3(BJ)": [-5.21, -3.23]}}, "free_atom": {"moment_muB": {"r²SCAN+rVV10": 5.0, "rev-vdW-DF2": 5.0, "PBEsol": 5.0, "HSE06+D3(BJ)": 5.0}}, "notes_on_the_results": {"doubts": ["The search in r²SCAN+rVV10 stopped at its limit of paths or time, with rival routes untraced, so a barrier may be too high.", "The search met a structure in which the atom has gone beneath the surface, or displaced or reacted with its atoms, and which is 0.47 eV lower in r²SCAN+rVV10. So any barriers are those of a metastable adatom, and the barrier to that structure, which wasn't calculated, may be lower.", "At the lowest site the atom lies within the top layers, with six or more of their atoms around it, so it is no ordinary adatom.", "At the lowest site one Si–H bond has gone from 1.49 to 2.99 Å, with that H 1.68 Å from the adatom. So the adsorption energy includes a partial or whole reaction with the surface, and a hop may break and remake such bonds.", "For the lowest site, the program warned in HSE06+D3(BJ) that D3's coefficients switch near this geometry, which affects the adsorption energy."]}, "run_times": ["r²SCAN+rVV10 relaxation of a clean slab (84 atoms): 84 s on 16 vCPUs (AMD EPYC).", "search for sites and paths on the learned potential PET-MAD-S v1.6.0 (85 atoms): 6,474 s on 8 vCPUs (AMD EPYC).", "r²SCAN+rVV10 single points that steer the search in the DFT code, 33 runs (85 atoms): 99 to 481 s each on 16 vCPUs (AMD EPYC, AMD EPYC 9755, Intel Xeon, Intel Xeon 6975P-C, Intel Xeon Platinum 8488C).", "search for sites and paths on the learned potential PET-MAD-S v1.6.0, corrected to the DFT points so far, 12 runs (85 atoms): 4,022 to 21,171 s each on 16 vCPUs (AMD EPYC, Intel Xeon).", "r²SCAN+rVV10 points that settle a minimum, and its search for lower states, in the DFT code, 6 runs (85 atoms): 281 to 989 s each on 16 vCPUs (AMD EPYC, Intel Xeon).", "r²SCAN+rVV10 points that settle a saddle, and its search for lower states, in the DFT code, 3 runs (85 atoms): 185 to 1,344 s each on 16 vCPUs (AMD EPYC, Intel Xeon).", "search for sites between the caps, on the learned potential PET-MAD-S v1.6.0 (85 atoms): 417 s on 16 vCPUs (AMD EPYC).", "search for sites between the caps, on the learned potential PET-OMat-S v1.0.0 (85 atoms): 272 s on 16 vCPUs (AMD EPYC).", "r²SCAN+rVV10 single points that steer the search in the DFT code, 46 runs (85 atoms): 15 to 37 s each on one H100.", "r²SCAN+rVV10 points that settle a minimum, and its search for lower states, in the DFT code, 12 runs (85 atoms): 35 to 139 s each on one H100.", "r²SCAN+rVV10 points that settle a saddle, and its search for lower states, in the DFT code, 11 runs (85 atoms): 30 to 157 s each on one H100.", "r²SCAN+rVV10 single point of a clean slab, with the search for lower states, in the DFT code (84 atoms): 50 s on 16 vCPUs (AMD EPYC).", "r²SCAN+rVV10 states of a free atom in the DFT code (1 atoms): 43 s on 8 vCPUs (AMD EPYC).", "r²SCAN+rVV10 single point of a clean slab, for its band edges, in the DFT code (84 atoms): 11 s on one H200.", "rev-vdW-DF2 relaxation of a clean slab, 2 runs (84 atoms): 27 to 84 s each on 16 vCPUs (AMD EPYC).", "rev-vdW-DF2 points that settle a minimum, and its search for lower states, in the DFT code, 2 runs (85 atoms): 85 to 115 s each on one H100.", "PBEsol relaxation of a clean slab, 2 runs (84 atoms): 25 to 59 s each on 16 vCPUs (AMD EPYC, Intel Xeon).", "PBEsol points that settle a minimum, and its search for lower states, in the DFT code, 2 runs (85 atoms): 71 to 75 s each on one H100.", "rev-vdW-DF2 single point of a clean slab, with the search for lower states, in the DFT code (84 atoms): 55 s on 16 vCPUs (AMD EPYC).", "rev-vdW-DF2 states of a free atom in the DFT code (1 atoms): 25 s on 8 vCPUs (AMD EPYC).", "PBEsol single point of a clean slab, with the search for lower states, in the DFT code (84 atoms): 62 s on 16 vCPUs (AMD EPYC).", "PBEsol states of a free atom in the DFT code (1 atoms): 14 s on 8 vCPUs (AMD EPYC).", "HSE06+D3(BJ) single point of a clean slab, with the search for lower states, in the DFT code (84 atoms): 31 s on one H100.", "HSE06+D3(BJ) states of a free atom in the DFT code (1 atoms): 29 s on 8 vCPUs (AMD EPYC).", "HSE06+D3(BJ) single point of a clean slab, for its band edges, in the DFT code (84 atoms): 13 s on one H100.", "HSE06+D3(BJ) single points, with the search for lower states, in the DFT code (85 atoms): 29 s on one H100."]}